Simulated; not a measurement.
{"formula": "MnSbO4", "space_group": "Cm", "property": "relaxed structure and formation energy", "method": {"name": "r²SCAN+U (U = 1.7 eV on Mn)", "program": "dft", "known_error": "On oxides and halides with a U in our tests, it missed measured formation enthalpies by 0.03 eV per atom and volumes by 1% on average. Its competing phases and elements may have used any of our builds. Put on one zero, their energies agreed within 0.13 meV per atom in nine of ten, but about one magnetic run in fifty ended in another state."}, "notes": ["A learned potential took the relaxation's first steps, and DFT finished it. No distortion of lower symmetry was looked for, except any that an order of spins or orbitals brings, so the crystal may be unstable against one.", "The values with spin–orbit coupling rest on a further run, with no atom moved and the spins started along c. All the others leave it out.", "The hull is built from a list of measured and predicted phases of these elements, in the same method. Most of those were relaxed by a learned potential and then loosely by DFT, which in a few left the potential's cell as it was.", "The energies of the metals with a U, and of O₂, F₂ and Cl₂, each have a shift that is fitted to measured formation enthalpies.", "The states at the Fermi level are averaged over about 0.1 eV.", "A label such as Mn1 counts that element's sites, in the structure's order.", "The formation energy is relative to Mn's fitted energy, rhombohedral Sb and O₂'s fitted energy.", "r²SCAN+U can choose the wrong magnetic order, or give one to a crystal that really has none."], "caution": "Some of these results are doubtful; see the notes after them.", "values": {"formation_energy_eV_per_atom": -1.732, "energy_above_hull_meV_per_atom": 98, "band_gap_eV": 0.0, "states_at_fermi_level_per_eV_per_atom": 0.05, "unenhanced_sommerfeld_coefficient_mJ_per_K2_per_mol_of_atoms": 0.12, "density_g_per_cm3": 5.39, "volume_Å3_per_atom": 12.35, "magnetic_order": "ferromagnetic", "kind_of_order_is_decided_in_this_method": false, "net_moment_μB_per_formula_unit": 4.0, "formation_energy_with_spin_orbit_eV_per_atom": -1.724, "band_gap_with_spin_orbit_eV": 0.0, "states_at_fermi_level_with_spin_orbit_per_eV_per_atom": 0.05, "dimensions_of_bonding": 3, "is_polar": true, "nearest_neighbours_Å": {"Mn–O": 1.91, "Sb–O": 1.94}, "neighbours": {"Mn1, Mn2 and Mn3": "6 O at 1.92 to 2.24 Å", "Mn4": "6 O at 1.91 to 2.00 Å [MnO₆ octahedron, angles 77 to 103°]", "Sb1, Sb2, Sb3 and Sb4": "6 O at 1.94 to 2.04 Å [SbO₆ octahedron, angles 76 to 103°]", "O1, O3, O5, O7, O9, O11, O13 and O15": "1 Sb at 1.94 to 1.98 Å and 2 Mn at 1.91 to 2.12 Å", "O2, O4, O8, O10, O14 and O16": "2 Sb at 1.96 to 2.00 Å and 1 Mn at 1.98 to 2.18 Å", "O6": "2 Sb at 1.97 Å (163° apart) and 1 Mn at 2.24 Å", "O12": "1 Mn at 1.93 Å and 2 Sb at 2.02 and 2.04 Å"}, "shortest_distances_of_other_pairs_Å": {"Mn–Sb": 3.04, "Mn–Mn": 3.83, "Sb–Sb": 3.88}, "lowest_mixture_of_other_formulas": [{"formula": "Mn2SbO6", "space_group": "P4_2/mnm", "share_of_atoms": 0.5, "formation_energy_eV_per_atom": -1.824, "structure_is_from": "our own calculations"}, {"formula": "MnSb2O6", "space_group": "P321", "share_of_atoms": 0.5, "formation_energy_eV_per_atom": -1.791, "structure_is_from": "the Materials Project"}], "energy_above_that_mixture_meV_per_atom": 76}, "structure": {"cell": {"a": 15.248, "b": 3.899, "c": 10.461, "beta": 107.55}, "sites": [["Mn", "2a", 0, 0, 0], ["Mn", "2a", 0.2464, 0, 0.2657], ["Mn", "2a", 0.4946, 0, 0.4964], ["Mn", "2a", 0.7442, 0, 0.7642], ["Sb", "2a", 0.0597, 0, 0.3159], ["Sb", "2a", 0.3067, 0, 0.577], ["Sb", "2a", 0.5577, 0, 0.8135], ["Sb", "2a", 0.8117, 0, 0.0702], ["O", "2a", 0.0035, 0, 0.4634], ["O", "2a", 0.0503, 0, 0.8446], ["O", "2a", 0.1172, 0, 0.1728], ["O", "2a", 0.1903, 0, 0.4278], ["O", "2a", 0.2555, 0, 0.73], ["O", "2a", 0.3032, 0, 0.0916], ["O", "2a", 0.3533, 0, 0.4219], ["O", "2a", 0.441, 0, 0.6678], ["O", "2a", 0.511, 0, 0.9697], ["O", "2a", 0.5492, 0, 0.341], ["O", "2a", 0.6119, 0, 0.6674], ["O", "2a", 0.6935, 0, 0.9122], ["O", "2a", 0.7625, 0, 0.2219], ["O", "2a", 0.7963, 0, 0.6125], ["O", "2a", 0.8552, 0, 0.9102], ["O", "2a", 0.9472, 0, 0.1588]], "relaxed_in": "r²SCAN+U (U = 1.7 eV on Mn)", "before_relaxation": {"source": "a calculated one from the Materials Project", "space_group": "Cm", "cell": {"a": 15.498, "b": 3.96, "c": 10.643, "beta": 107.6}, "sites": [["Mn", "2a", 0, 0, 0], ["Mn", "2a", 0.2463, 0, 0.2673], ["Mn", "2a", 0.4958, 0, 0.4977], ["Mn", "2a", 0.7461, 0, 0.7668], ["Sb", "2a", 0.0599, 0, 0.3172], ["Sb", "2a", 0.308, 0, 0.5773], ["Sb", "2a", 0.5592, 0, 0.814], ["Sb", "2a", 0.812, 0, 0.073], ["O", "2a", 0.0051, 0, 0.4646], ["O", "2a", 0.0491, 0, 0.8465], ["O", "2a", 0.1168, 0, 0.1756], ["O", "2a", 0.1912, 0, 0.427], ["O", "2a", 0.2593, 0, 0.7303], ["O", "2a", 0.3029, 0, 0.0972], ["O", "2a", 0.3525, 0, 0.4212], ["O", "2a", 0.4446, 0, 0.662], ["O", "2a", 0.5108, 0, 0.9674], ["O", "2a", 0.5474, 0, 0.3453], ["O", "2a", 0.6147, 0, 0.6714], ["O", "2a", 0.6946, 0, 0.9142], ["O", "2a", 0.7626, 0, 0.2234], ["O", "2a", 0.7992, 0, 0.6146], ["O", "2a", 0.8554, 0, 0.9141], ["O", "2a", 0.9483, 0, 0.1581]]}}, "notes_on_the_results": {"notes": ["Through its 6 O, each Mn shares edges with 4 Sb, and corners with 4 Mn (Mn–O–Mn 147 to 157°). Through its 6 O, each Sb shares edges with 4 Mn, and corners with 4 Sb (Sb–O–Sb 154 to 166°).", "The crystal lies 98 meV per atom above another structure of this formula, one built by analogy with a form of CrSbO₄, in space group Cmmm. That structure has a formation energy of −1.830 eV per atom and 11.4 Å³ per atom, and is listed with 6 atoms in its primitive cell. On its own mesh of k-points, that structure's gap is 1.9 eV in r²SCAN+U (a full calculation may find another magnetic order, and a gap that differs by about 1 eV).", "The magnetic order is undecided, since the lowest states are too close to rank with confidence.", "Occupations of the d shells' natural orbitals, out of 1 for each spin, with U = 1.7 eV on Mn: Mn1, majority 1.00, 0.99 × 2, 0.94, 0.65 and minority 0.17, 0.13, 0.06, 0.05 × 2; Mn2, majority 0.99 × 3, 0.98, 0.51 and minority 0.20, 0.13, 0.08, 0.06 × 2; Mn3, majority 1.00, 0.99 × 2, 0.97, 0.67 and minority 0.16, 0.12, 0.06, 0.05 × 2; Mn4, majority 0.99 × 3, 0.72, 0.55 and minority 0.25, 0.20, 0.10, 0.08 × 2.", "The electrons with a U may settle in several states, and this is the lowest that a search found in this cell.", "The crystal comes out as a metal with its U, which suits insulators: a U favours moments, and an order of charges or orbitals that would open a gap can be missed."]}, "run_times": {"relaxation_and_ground_state": ["The learned potential PET-OMat, first guess at the structure, which DFT may not use (24 atoms): 13 s on 4 vCPUs (AMD EPYC).", "r²SCAN+U single point, 46 runs (spin-polarised): from 17 s (24 atoms, 36 k-points) to 4.6 min (48 atoms, 196 k-points) on 16 vCPUs, summing to 44 min.", "r²SCAN+U single point, 2 runs (24 atoms, 25 k-points, spin-polarised, light settings): 37 s each on 4 vCPUs (Intel Xeon).", "r²SCAN+U search for the lowest filling of the orbitals, 2 runs (24 atoms, 10 k-points, spin-polarised, light settings): 39 to 76 s each on 4 vCPUs (Intel Xeon).", "r²SCAN+U relaxation, 17 runs (spin-polarised): from 91 s (24 atoms, 120 k-points, 8 steps) to 14 min (48 atoms, 196 k-points, 7 steps) on 16 vCPUs (Intel Xeon), summing to 91 min.", "r²SCAN+U single point with band energies, 2 runs (24 atoms, 392 k-points, spin-polarised): 98 s (bands at 20 k-points) and 3.2 min (bands at 236 k-points) on 16 vCPUs (Intel Xeon).", "r²SCAN+U single point with density of states (24 atoms, 60 k-points, 480-point k-mesh for the density of states, spin-polarised): 59 s on 16 vCPUs (Intel Xeon).", "r²SCAN+U+SOC single point with density of states (24 atoms, 60 k-points, 480-point k-mesh for the density of states): 7.0 min on 16 vCPUs (Intel Xeon).", "Together these used 40 vCPU-hours."]}}